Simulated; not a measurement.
{"formula": "Y4RhSeS2", "space_group": "P2/m", "property": "Bader charges", "method": {"name": "r²SCAN, with Bader's analysis of the density", "program": "our DFT code", "known_error": "In our tests on over 100 crystals, our DFT code's and VASP's mean charges of an element differed by 0.01 e in the median, and by about 0.3 e at most, in perchlorates, where our DFT code's match a calculation with all the electrons."}, "notes": ["Sites are numbered by element in the order of the structure's list, and are given only where an element's atoms differ by 0.05 e or more.", "A Bader charge is not an oxidation state: in a salt it's usually smaller, and in an alloy it also counts how the atoms share the space.", "Our own script averages the atoms' charges, and gives any maximum of the density on a bond between two like atoms of a non-metal or metalloid to those atoms.", "Electrons between the atoms, as in an electride, count as an atom's unless the density has a maximum there."], "structure": {"cell": {"a": 6.983, "b": 3.939, "c": 6.99, "beta": 109.1}, "sites": [["Y", "2m", 0.2554, 0, 0.7643], ["Y", "2n", 0.2419, 0.5, 0.2333], ["Rh", "1a", 0, 0, 0], ["Se", "1f", 0, 0.5, 0.5], ["S", "1e", 0.5, 0.5, 0], ["S", "1g", 0.5, 0, 0.5]], "relaxed_in": "r²SCAN", "starting_structure": "a calculated one from the Alexandria database"}, "values": {"mean_charges_e": {"Y": 1.75, "Rh": -2.22, "Se": -1.55, "S": -1.61}, "charges_of_unlike_sites_e": {"S1": -1.66, "S2": -1.56}, "mean_basin_volumes_Å3": {"Y": 15.5, "Rh": 32.1, "Se": 30.8, "S": 28.3}}, "ground_state": {"method": "r²SCAN", "program": "our DFT code", "energy_above_hull_meV_per_atom": 52, "magnetic_order": "none"}, "run_times": {"this_property": ["Our DFT code, r²SCAN single point with Bader charges (8 atoms, 480 k-points): 12 s on 16 vCPUs (AMD EPYC)."]}}